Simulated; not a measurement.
{"formula": "HgCd5Cl12", "space_group": "C2/m", "property": "orbital make-up of the electronic states", "method": {"name": "r²SCAN+rVV10, with Löwdin's projections of the states", "program": "our DFT code", "known_error": "In our tests on 61 crystals, our DFT code and VASP agreed within 0.05 eV on a centre and 1 point on a share nine times in ten, but another choice of orbitals often changes a share by 10 to 60% of itself, and typically moves a centre by 0.1 eV, or by 0.3 for an early metal's d and 0.7 for a metal's p."}, "notes": ["Our DFT code projects the states on free atoms' orbitals, made orthogonal by Löwdin's method, and our own script averages over energy, so counts and shares are approximate.", "A shell's centre is the mean energy of the middle 80% of its filled states, over all its element's atoms, and its marks are the means around their 10% and 90% points. Its count includes its share of the bonds, so a formally empty shell has one too.", "In our tests against measurement (in arXiv:1505.05245 and arXiv:2007.11150), r²SCAN put the d states of Zn and Cd 1.6 to 3.2 eV too high.", "Energies are from the valence-band top, and states are counted down to −17 eV. A shell may have gaps between its marks, so its centre is a mean and needn't be a level. Weight in a distant band can pull a mark far out, and the centre too.", "The shares of the highest filled and the lowest empty state are means over any states that are degenerate with them. Those within 0.3 eV can differ, since a flatter band nearby can outweigh that state.", "These states are calculated without spin–orbit coupling, which would split Hg 5d.", "The remaining notes are on the crystal's structure and ground state.", "The gap of a halide in r²SCAN+rVV10 is typically 25 to 35% too narrow, by our tests."], "caution": "Some of these results are doubtful; see the notes after them.", "values": {"filled_shells": {"Hg 5d": {"electrons_per_atom": 10.0, "centre_eV": -4.94, "lower_mark_eV": -5.2, "upper_mark_eV": -3.0}, "Cd 4d": {"electrons_per_atom": 10.0, "centre_eV": -6.57, "lower_mark_eV": -6.8, "upper_mark_eV": -6.0}, "Cl 3p": {"electrons_per_atom": 5.6, "centre_eV": -1.56, "lower_mark_eV": -3.6, "upper_mark_eV": -0.3}}, "shares_within_0.3_eV_of_the_valence_band_top_percent": {"Cl 3p": 90, "Hg 5d": 8, "Cd 4d": 2, "the rest": 1}, "shares_within_0.3_eV_of_the_conduction_band_bottom_percent": {"Cl 3p": 32, "the rest": 68}, "shares_of_the_highest_filled_state_percent": {"Cl 3p": 88, "Hg 5d": 10, "Cd 4d": 1, "the rest": 1}, "shares_of_the_lowest_empty_state_percent": {"Cl 3p": 26, "the rest": 74}}, "structure": {"cell": {"a": 6.654, "b": 11.526, "c": 11.838, "beta": 100.79}, "sites": [["Hg", "2a", 0, 0, 0], ["Cd", "2d", 0, 0.5, 0.5], ["Cd", "4g", 0, 0.3333, 0], ["Cd", "4h", 0, 0.1665, 0.5], ["Cl", "4i", 0.1255, 0, 0.3766], ["Cl", "4i", 0.2972, 0, 0.8751], ["Cl", "8j", 0.1257, 0.3334, 0.3771], ["Cl", "8j", 0.2111, 0.1695, 0.1249]], "relaxed_in": "r²SCAN+rVV10", "starting_structure": "a calculated one from the Alexandria database"}, "ground_state": {"method": "r²SCAN+rVV10", "program": "our DFT code", "energy_above_hull_meV_per_atom": 6, "magnetic_order": "none"}, "notes_on_the_results": {"notes": ["The rest of the states lies in shells that aren't named, such as most elements' outer s, or in no orbital, as between the atoms. At the conduction-band bottom it is so large that the named shells are a poor description. Most metals' empty p shells aren't projected on, so their neighbours' counts and shares take in part of that weight."]}, "run_times": {"this_property": ["Our DFT code, r²SCAN+rVV10 single point with density of states (18 atoms, 75 k-points, 500-point k-mesh for the density of states): 74 s on 16 vCPUs (Intel Xeon)."]}}